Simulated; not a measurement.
{"formula": "Cs2AgAl3F12", "space_group": "R-3m", "property": "orbital make-up of the electronic states", "method": {"name": "r²SCAN, with Löwdin's projections of the states", "program": "our DFT code", "known_error": "In our tests on 61 crystals, our DFT code and VASP agreed within 0.05 eV on a centre and 1 point on a share nine times in ten, but another choice of orbitals often changes a share by 10 to 60% of itself, and typically moves a centre by 0.1 eV, or by 0.3 for an early metal's d and 0.7 for a metal's p."}, "notes": ["Our DFT code projects the states on free atoms' orbitals, made orthogonal by Löwdin's method, and our own script averages over energy, so counts and shares are approximate.", "A shell's centre is the mean energy of the middle 80% of its filled states, over all its element's atoms, and its marks are the means around their 10% and 90% points. Its count includes its share of the bonds, so a formally empty shell has one too.", "What a shell has below the lowest energy that is counted, as in the 2s bands of N, O and F, is left out, so its count can be short.", "Energies are from the valence-band top, and states are counted down to −12 eV, or −17 for Cs 5p. A shell may have gaps between its marks, so its centre is a mean and needn't be a level. Weight in a distant band can pull a mark far out, and the centre too.", "The shares of the highest filled and the lowest empty state are means over any states that are degenerate with them. Those within 0.3 eV can differ, since a flatter band nearby can outweigh that state.", "The empty d shell of Cs isn't projected on, so the other atoms' shares take in part of that weight.", "These states are calculated without spin–orbit coupling, which would split Cs 5p.", "The remaining notes are on the crystal's structure and ground state.", "r²SCAN puts Cu's and Ag's filled d levels too high, so such a compound's gap is typically 1 to 2 eV too narrow, and can close."], "caution": "Some of these results are doubtful; see the notes after them.", "values": {"filled_shells": {"Cs 5p": {"electrons_per_atom": 5.9, "centre_eV": -6.76, "lower_mark_eV": -7.1, "upper_mark_eV": -5.3}, "Ag 4d": {"electrons_per_atom": 10.0, "centre_eV": -0.53, "lower_mark_eV": -2.0, "upper_mark_eV": 0.0}, "Al 3p": {"electrons_per_atom": 0.5, "centre_eV": -6.23, "lower_mark_eV": -7.7, "upper_mark_eV": -4.0}, "F 2p": {"electrons_per_atom": 5.7, "centre_eV": -4.45, "lower_mark_eV": -7.0, "upper_mark_eV": -3.0}}, "shares_within_0.3_eV_of_the_valence_band_top_percent": {"Ag 4d": 83, "F 2p": 15, "the rest": 1}, "shares_within_0.3_eV_of_the_conduction_band_bottom_percent": {"F 2p": 5, "Al 3p": 1, "the rest": 94}, "shares_of_the_highest_filled_state_percent": {"Ag 4d": 83, "F 2p": 16, "the rest": 1}, "shares_of_the_lowest_empty_state_percent": {"F 2p": 3, "the rest": 97}}, "structure": {"cell": {"a": 7.039, "c": 18.521}, "sites": [["Cs", "6c", 0, 0, 0.382], ["Ag", "3a", 0, 0, 0], ["Al", "9d", 0.5, 0, 0.5], ["F", "18h", 0.1248, 0.8752, 0.1648], ["F", "18h", 0.1632, 0.8368, 0.7382]], "relaxed_in": "r²SCAN", "starting_structure": "a calculated one from the Alexandria database"}, "ground_state": {"method": "r²SCAN", "program": "our DFT code", "energy_above_hull_meV_per_atom": 0, "magnetic_order": "none"}, "notes_on_the_results": {"notes": ["The highest energy at which Cs 5p holds most of the states is −6.54 eV, with no empty range between that and the next filled states.", "The rest of the states lies in shells that aren't named, such as most elements' outer s, or in no orbital, as between the atoms. At the conduction-band bottom it is so large that the named shells are a poor description. Most metals' empty p shells aren't projected on, so their neighbours' counts and shares take in part of that weight."]}, "run_times": {"this_property": ["Our DFT code, r²SCAN single point with density of states (18 atoms, 5×5×5 k-mesh, 10×10×10 k-mesh for the density of states): 30 s on 16 vCPUs (Intel Xeon)."]}}